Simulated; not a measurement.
{"formula": "Cs3NaCd2F9", "space_group": "P-3m1", "property": "magnetic ground state among collinear orders", "method": {"name": "r²SCAN", "program": "dft", "known_error": "On oxides and halides that come out as metals without a U in our tests, it told rightly whether a magnet has a net moment or is an antiferromagnet in 25 of 44, and gave moments to 32 of 38 that have no magnetic order. Its competing phases and elements may have used any of our builds. Put on one zero, their energies agreed within 0.13 meV per atom in nine of ten, but about one magnetic run in fifty ended in another state."}, "notes": ["The moments are spins alone, and a site's is that within a sphere whose radius is about 0.4 of its atom's shortest bond.", "A label such as F1 counts that element's sites, in the structure's order.", "Without a U, r²SCAN can turn an insulating oxide or halide with moments into a metal.", "r²SCAN can give a metal moments that are too large, or that the real one lacks, and can choose the wrong order."], "caution": "Some of these results are doubtful; see the notes after them.", "values": {"magnetic_order": "ferromagnetic", "kind_of_order_is_decided_in_this_method": false, "net_moment_μB_per_formula_unit": 1.0, "magnetisation_T": 0.044, "site_moments_μB": {"Cd": 0.11, "F1": 0.1, "F2": 0.09}, "spin_polarisation_at_fermi_level_percent": -100, "whole_band_gap_of_the_insulating_spin_eV": 5.68, "list_of_orders": [{"order": "parallel spins", "energy_meV_per_magnetic_atom": 0}, {"order": "no moments", "energy_meV_per_magnetic_atom": 40}]}, "structure": {"cell": {"a": 6.296, "c": 7.741}, "sites": [["Cs", "1a", 0, 0, 0], ["Cs", "2d", "1/3", "2/3", 0.3452], ["Na", "1b", 0, 0, 0.5], ["Cd", "2d", "1/3", "2/3", 0.835], ["F", "3e", 0.5, 0, 0], ["F", "6i", 0.1704, 0.8296, 0.6778]], "relaxed_in": "r²SCAN", "starting_structure": "a calculated one from the Alexandria database"}, "ground_state": {"method": "r²SCAN", "program": "dft", "energy_above_hull_meV_per_atom": 2}, "notes_on_the_results": {"notes": ["By their coarse meshes of k-points, the list's energies can be several meV off.", "The polarisation is averaged over about 0.1 eV, and is negative since it favours the minority spin.", "The magnetic order is undecided, since a rougher run with opposed spins, which are slight within the atomic spheres, ended near or below parallel spins and wasn't followed up. The values are for the lowest of the other states. The pairs that F bridges at over 140° are Cd–F–Cd at 4.44 Å (180°).", "No state is clearly lower than this one, of those found from seven collinear starts. The list's distances and energies, per Cd, are from rougher runs with fewer k-points, on the structure relaxed from parallel spins. With the full k-points, and relaxed only where that promised a gain, the best other state lies 42 meV per Cd higher. One rougher run, whose opposed spins are slight within the atomic spheres, ended 1.8 meV per Cd above parallel spins, and isn't counted among the other states. So parallel spins may lead by less or not at all.", "The ground state's Fermi level lies about 0.2 eV below a gap of about 5.2 eV, with 1 hole between them for every 15 atoms. It is a half-metal, with its gap in the majority spin."]}}